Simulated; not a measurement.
{"material": "amorphous Ge₃₀Te₅₄Se₁₆", "family": "infrared chalcogenide glasses", "design": {"base": "Te", "second": "Ge", "second_percent": 30, "third": "Se", "third_percent": 16, "fourth": null, "fourth_percent": 0}, "nominal_atomic_percent": {"Ge": 30.0, "Se": 16.0, "Te": 54.0}, "method": "One cell of this glass, which learned potentials quenched from the melt and DFT then relaxed. One cell's values scatter about the glass's. The melts were cooled under a load, which was chosen to bring six trial glasses near their measured densities. So fast a quench leaves more disorder than a real glass has, and the composition may really crystallise or unmix. VASP then calculated the cells in r²SCAN+rVV10 at one k-point, without spin. A cell counts as relaxed if no force is over 0.15 eV/Å. A learned potential proposes how the ions follow a strain or a field, and directions in which it slides are pinned. That can leave one cell's modulus a fifth too high. The moduli are Voigt's averages, an upper bound. Neighbours are counted within 0.4 Å of the sum of their covalent radii but not across four-membered rings, and their means are over the atoms. The mean bond length averages each kind of bond's median. The formation energy is from the elements' crystals and molecules, whose runs had their own cutoff and k-meshes, with no correction. The electrons' responses are plain r²SCAN's. The spectrum is of independent electrons on a finer mesh, with the empty bands raised by HSE06's shift. Tauc's line is fitted where α is 100,000 to 400,000 per cm. The index is at 1550 nm, from that spectrum alone. The index leaves out the defects' absorption, below the Tauc gap or under 0.25 eV in r²SCAN. A nearly gapless cell's index can be a fifth from the others'.", "check_against_measurements": {"summary": "Against measurements on chalcogenide films and glasses, this method's mean error, and its root-mean-square error in a change, were: density 3% low and 4% (32 cases, and 1 with no value); Young's modulus 14% low and 20% (32 cases); index 7% high and 11% (18 cases); dielectric constant κ 4% high and 24% (8 cases, and 2 with no value); Tauc gap 22% low and 29% (27 cases). Over amorphous materials of all sorts, they were 1% high and 2% for 50 bond lengths, and 1% high and 13% for 53 coordination numbers. Between like materials the Tauc gap did no better than predicting no change. There were too few cases to judge dielectric constant κ. No formation energy or thermal conductivity was compared.", "properties": {"density": {"bar": "met", "least_change_taken_as_resolved": "10%"}, "Young's modulus": {"bar": "missed, with an error in a change of 20%, against a bar of 13% and 44% for predicting no change", "least_change_taken_as_resolved": "22%"}, "refractive index": {"bar": "missed, with an error in a change of 11%, against a bar of 3.5% and 22% for predicting no change", "least_change_taken_as_resolved": "13%"}, "mean bond length": {"bar": "missed, with an error in a change of 2.7% among films, against a bar of 2% and 22% for predicting no change", "least_change_taken_as_resolved": "4%"}, "mean coordination number": {"bar": "missed, with an error in a change of 13% (15% among films), against a bar of 10% and 69% for predicting no change", "least_change_taken_as_resolved": "17%"}}, "failed": {"Tauc gap, between like materials": "an error in a change of 29%, against a bar of 9% and 24% for predicting no change"}}, "atoms_in_the_cell": {"Ge": 30, "Se": 16, "Te": 54}, "density_g_per_cm3": 5.179, "youngs_modulus_gpa": 19.962, "mean_coordination": 2.64, "mean_bond_length_angstrom": 2.597, "formation_energy_ev_per_atom": -0.004, "bulk_modulus_gpa": 15.52, "shear_modulus_gpa": 7.763, "failures": [], "structure_from_the_learned_potential": {"cubic_cell_side_angstrom": 14.885, "positions_angstrom": {"Ge": [[13.074, 3.573, 5.347], [3.949, 9.549, 3.976], [0.205, 7.959, 14.112], [6.159, 10.4, 13.411], [5.123, 1.789, 2.041], [8.579, 7.983, 0.431], [4.072, 13.48, 3.56], [8.287, 4.834, 11.741], [11.944, 4.707, 12.306], [2.355, 3.146, 0.141], [11.537, 13.459, 4.54], [14.287, 10.608, 1.537], [12.962, 8.785, 7.421], [4.568, 11.933, 7.203], [12.058, 6.373, 1.148], [6.467, 3.8, 4.93], [0.33, 7.071, 10.432], [1.663, 4.523, 13.033], [4.569, 12.406, 10.85], [9.251, 2.221, 13.375], [2.484, 0.047, 12.418], [14.44, 11.017, 4.699], [1.219, 10.748, 6.621], [5.09, 8.836, 1.2], [3.15, 2.318, 3.436], [9.079, 12.184, 9.29], [0.533, 5.495, 7.488], [11.369, 0.792, 6.958], [11.651, 6.798, 13.632], [7.1, 9.688, 9.36]], "Se": [[9.674, 7.926, 13.078], [11.139, 3.161, 6.679], [11.416, 11.848, 9.152], [7.907, 2.472, 11.397], [2.234, 12.82, 6.978], [4.457, 10.863, 0.211], [14.782, 9.117, 3.316], [2.788, 11.468, 3.199], [1.545, 3.667, 2.339], [3.368, 7.79, 2.466], [8.412, 10.708, 11.077], [9.696, 14.375, 5.86], [2.192, 5.989, 9.027], [13.264, 8.257, 12.611], [7.773, 11.135, 7.569], [0.971, 10.14, 14.705]], "Te": [[0.719, 6.919, 5.331], [2.378, 7.048, 12.963], [4.823, 14.249, 1.183], [10.959, 13.565, 12.815], [14.695, 12.889, 2.785], [4.606, 9.888, 10.134], [8.551, 14.723, 9.552], [6.054, 7.458, 14.164], [6.243, 6.19, 10.937], [1.291, 1.181, 10.404], [9.107, 8.447, 6.166], [5.425, 3.63, 8.854], [7.213, 1.735, 3.552], [11.064, 4.051, 1.942], [14.417, 13.944, 9.822], [7.574, 7.275, 8.471], [0.048, 10.025, 8.791], [9.386, 6.155, 4.719], [11.25, 9.297, 9.438], [12.822, 2.229, 3.135], [2.234, 0.204, 4.589], [12.992, 6.065, 4.673], [3.859, 3.892, 5.441], [12.395, 13.802, 0.324], [13.649, 12.72, 12.166], [0.337, 2.974, 6.722], [6.912, 5.898, 3.463], [1.218, 0.843, 14.58], [13.511, 14.812, 5.731], [5.123, 14.018, 8.861], [11.277, 0.366, 9.555], [6.392, 13.172, 12.525], [4.079, 1.675, 7.33], [11.916, 10.955, 5.331], [10.355, 14.282, 2.211], [7.92, 11.787, 2.606], [14.645, 6.305, 1.179], [8.496, 10.758, 0.058], [7.706, 3.743, 7.24], [11.826, 2.225, 13.03], [8.619, 4.577, 14.346], [4.973, 0.813, 12.5], [11.828, 10.432, 0.769], [4.958, 3.582, 0.191], [3.385, 3.359, 11.459], [10.404, 5.309, 10.275], [6.61, 9.412, 3.41], [8.466, 0.126, 14.598], [5.991, 13.165, 5.207], [13.167, 6.255, 8.583], [14.42, 4.483, 11.349], [11.102, 8.406, 2.506], [3.142, 8.891, 6.357], [2.343, 12.356, 12.184]]}}, "structure_relaxed_by_dft": {"cubic_cell_side_angstrom": 14.907, "positions_angstrom": {"Ge": [[13.026, 3.51, 5.069], [3.929, 9.549, 3.996], [0.147, 7.988, 14.06], [6.204, 10.375, 13.412], [5.233, 1.786, 2.031], [8.595, 8.156, 0.416], [4.063, 13.53, 3.604], [8.227, 4.935, 11.731], [11.856, 4.724, 12.29], [2.434, 3.2, 0.137], [11.607, 13.215, 4.666], [14.264, 10.556, 1.537], [13.094, 8.768, 7.596], [4.671, 11.897, 7.303], [12.003, 6.41, 1.083], [6.552, 3.801, 4.989], [0.354, 6.911, 10.417], [1.703, 4.555, 13.049], [4.609, 12.489, 10.949], [9.165, 2.275, 13.42], [2.394, 0.051, 12.436], [14.601, 10.921, 4.74], [1.347, 10.7, 6.658], [5.021, 8.845, 1.181], [3.302, 2.348, 3.462], [9.247, 12.265, 9.368], [0.455, 5.347, 7.45], [11.298, 0.693, 6.823], [11.599, 6.84, 13.592], [7.158, 9.795, 9.423]], "Se": [[9.659, 8.049, 13.057], [10.861, 2.862, 5.85], [11.57, 11.791, 9.043], [7.779, 2.572, 11.473], [2.33, 12.782, 7.108], [4.405, 10.843, 0.136], [14.887, 9.06, 3.276], [2.775, 11.502, 3.246], [1.782, 3.806, 2.36], [3.326, 7.8, 2.484], [8.532, 10.781, 11.123], [9.722, 14.005, 6.024], [2.171, 5.812, 8.947], [13.262, 8.211, 12.492], [7.845, 11.292, 7.65], [0.887, 10.174, 14.663]], "Te": [[0.598, 6.762, 5.288], [2.361, 7.116, 12.921], [4.809, 14.273, 1.206], [11.061, 13.654, 13.218], [14.608, 12.835, 2.828], [4.656, 9.967, 10.186], [8.735, 14.809, 9.747], [6.065, 7.485, 14.199], [6.189, 6.312, 10.93], [1.112, 1.02, 10.369], [8.976, 8.671, 6.151], [5.471, 3.521, 8.827], [7.398, 1.851, 3.442], [11.027, 4.05, 1.824], [14.406, 13.677, 9.972], [7.524, 7.36, 8.521], [0.207, 9.97, 8.879], [9.373, 6.378, 4.664], [11.246, 9.279, 9.456], [13.298, 2.729, 2.576], [2.25, 0.268, 4.578], [12.831, 6.119, 4.86], [3.935, 3.869, 5.506], [12.537, 14.325, 0.591], [13.723, 12.738, 12.456], [0.057, 2.829, 6.7], [6.894, 5.927, 3.473], [1.203, 0.932, 14.623], [13.51, 14.624, 5.855], [5.235, 14.067, 8.913], [11.282, 0.838, 9.433], [6.39, 13.276, 12.661], [4.166, 1.512, 7.368], [12.062, 10.658, 5.389], [10.515, 14.28, 2.466], [7.529, 11.883, 2.756], [14.6, 6.275, 1.06], [8.409, 10.903, 0.17], [7.794, 3.657, 7.296], [11.72, 2.185, 12.873], [8.67, 4.705, 14.336], [4.858, 0.887, 12.441], [11.849, 10.348, 0.657], [5.048, 3.599, 0.196], [3.321, 3.322, 11.416], [10.336, 5.381, 10.223], [6.609, 9.346, 3.419], [8.546, 0.23, 14.799], [6.041, 13.184, 5.2], [13.177, 6.179, 8.612], [14.409, 4.433, 11.428], [10.97, 8.455, 2.476], [3.211, 8.819, 6.37], [2.353, 12.366, 12.255]]}}, "run_times": ["melt and quench on a learned NEP in LAMMPS, and an anneal on PET-MAD-S 1.6, 6 runs (100 atoms): 941 to 1,398 s each on 4 vCPUs (AMD EPYC).", "r²SCAN+rVV10 relaxation in VASP, 6 runs (100 atoms): 719 to 1,216 s each on 16 vCPUs (AMD EPYC, Intel Xeon).", "r²SCAN response to a field in VASP, 4 runs (100 atoms): 2,917 to 4,299 s each on 16 vCPUs (AMD EPYC).", "r²SCAN+rVV10 force constants in VASP, 4 runs (100 atoms): 693 to 1,185 s each on 16 vCPUs (AMD EPYC).", "r²SCAN+rVV10 elastic constants in VASP, 6 runs (100 atoms): 857 to 1,564 s each on 16 vCPUs (AMD EPYC, Intel Xeon).", "HSE06 levels in VASP, 4 runs (100 atoms): 224 to 320 s each on 16 vCPUs (AMD EPYC, Intel Xeon).", "r²SCAN optical spectrum in VASP, 4 runs (100 atoms): 644 to 1,054 s each on 16 vCPUs (AMD EPYC)."]}